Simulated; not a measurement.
{"material": "amorphous SiO₂/largely crystalline HfO₂ with an oxide layer of 75% Ba and 25% W", "family": "dipole layers between amorphous silica and largely crystalline hafnia", "design": {"dopant": "W", "codopant": "Ba", "share": 75}, "added_cations_1e14_per_cm2": {"Ba": 5.44, "W": 1.81}, "method": "Learned potentials made this structure. NEP89 quenched the two films, and PET-MAD relaxed them, and then, with every mass set to 25 u, melted the middle of the stack at 5000 K, held it at 3200 K for 4.5 ps, cooled it to 1400 K in 9 ps and then to 100 K, and relaxed it. r²SCAN at 500 eV (PAW, Γ point, dipole correction) then relaxed it for up to 12 steps, towards 0.12 eV/Å. Atoms tagged 0 stayed where the potentials put them, and those tagged 2 moved as one body. The undoped stacks' and crystalline oxides' values were calculated beforehand in the DFT code, with the same PAW files. A threshold shift is the vacuum step of a blank, which is the same stack with a layer of HfO₂, less this stack's.", "check_against_measurements": "This method missed its check: for six elements, differences between mean shifts were 0.32 V off, where 0.25 was allowed and predicting no change gives 0.44. That supports a large change's direction, and not its size. The other quantities are unchecked. No measured shift was compared for Ba. No measured shift was compared for W.", "limits": "There is no silicon channel, gate metal or fixed charge, and the layer was put at the interface by hand. The potentials have no explicit long-range electrostatics. PET-MAD's energies favour large dipoles more than r²SCAN's do, so it probably exaggerates differences between layers. The slab's free faces can set its gap. The melt's height is fixed by an assumed volume for each oxide, which the added thickness mostly repeats.", "note": "This is one small glass. Its step scatters from glass to glass by 0.6 to 1.2 V, depending on the layer, so only the mean of many is a prediction. A state's shares are as the DFT code divides it among the atoms, and another division would give other shares.", "zero_of_the_shifts": "The blank only adds HfO₂ to HfO₂, which should shift nothing, yet its vacuum step lies 0.26 ± 0.05 V from that of the stack with no layer, for an unknown cause. So the zero of these shifts is unsure by about that much, and those from the blank were mostly more negative than the measured ones.", "threshold_shift_of_all_cells_V": {"mean": -1.109, "standard_error": 0.077, "cells": 126, "mean_from_the_stack_with_no_layer": -0.844}, "r2SCAN": {"vacuum_step_hafnia_less_silica_eV": 0.332, "slab_gap_eV": 3.601, "highest_filled_state_shares": {"Si": 0.0, "O": 0.95, "Hf": 0.05, "W": 0.0, "Ba": 0.0}, "lowest_empty_state_shares": {"Si": 0.23, "O": 0.68, "Hf": 0.0, "W": 0.0, "Ba": 0.08}, "threshold_shift_V": -2.165, "largest_force_left_eV_per_angstrom": 0.095, "dopants": {"Ba": {"effective_coordination_number": 4.9, "oxygen_bond_angstrom": 2.687, "share_of_its_oxygens_on_Si": 0.3, "share_of_its_oxygens_on_Hf": 0.57}, "W": {"effective_coordination_number": 3.98, "oxygen_bond_angstrom": 1.798, "share_of_its_oxygens_on_Si": 0.0, "share_of_its_oxygens_on_Hf": 0.5}}, "Si_O_Si_bridges": 46, "oxygens_on_one_Si": 4, "O_O_bonds": 0}, "structure_from_the_learned_potentials": {"cell_angstrom": [10.5, 10.5, 30.0], "elements": "Si O O O O Si O Si O O O O O O O O Si O O O O Si Si O Si Si Si Si O O O O O O O O O Si O O O Si Si O O O Si O Si Si Si Si O O Si O O O O O O O Si Si O O Si Si O Si O O Hf O O O Hf O O Hf O Hf Hf Hf O O O Hf Hf Hf O O O O O O O O O O O Hf O Hf Hf O O O Hf Hf O Hf O Hf O O O O O Hf Hf O O O O O Hf O O O O Hf Hf O Hf O O O O O O O Hf Hf O W O O O O Ba O W O O O Ba O Ba Ba Ba O O Ba", "tags": "11111001100110100000000001110111011111111100100110011011011010110000000121211111112121121212121212212222112111111121222221222111221221112222122211111111111111111111", "positions_angstrom": [[1.542, 9.338, 11.349], [5.856, 3.334, 10.804], [8.265, 10.351, 12.71], [2.138, 7.912, 10.916], [4.013, 0.304, 10.264], [8.188, 0.898, 6.829], [1.486, 5.811, 5.181], [3.329, 0.92, 11.635], [1.105, 6.033, 12.429], [5.612, 6.841, 7.177], [10.018, 4.666, 8.44], [8.182, 3.539, 9.518], [0.267, 5.65, 14.967], [2.063, 1.444, 7.8], [8.755, 9.071, 10.408], [3.98, 1.221, 5.852], [5.26, 0.381, 6.423], [0.76, 6.857, 7.496], [5.217, 0.581, 8.023], [10.128, 4.132, 5.933], [8.543, 2.496, 7.156], [6.962, 6.324, 7.976], [1.515, 7.2, 6.09], [6.756, 0.891, 6.017], [4.861, 9.972, 9.131], [2.114, 6.312, 11.179], [9.422, 2.642, 10.053], [8.471, 1.435, 12.474], [9.312, 0.175, 5.855], [2.056, 1.947, 11.724], [7.66, 4.985, 11.695], [3.59, 5.804, 11.704], [3.102, 7.544, 6.303], [0.152, 9.191, 12.162], [4.632, 1.559, 12.404], [2.725, 10.032, 12.283], [6.242, 9.425, 9.841], [0.695, 2.664, 12.347], [1.357, 10.333, 10.07], [10.353, 1.783, 9.048], [6.484, 5.514, 9.305], [5.691, 2.842, 12.335], [1.259, 4.335, 5.894], [4.125, 8.691, 8.438], [1.617, 5.648, 9.789], [7.865, 5.227, 7.11], [2.407, 1.551, 6.17], [8.289, 7.897, 12.821], [1.338, 5.247, 13.861], [0.943, 5.465, 8.317], [9.067, 4.085, 7.189], [7.742, 9.161, 9.154], [9.948, 1.836, 13.07], [0.387, 9.993, 7.72], [9.031, 9.041, 12.016], [10.454, 3.381, 11.089], [1.448, 0.438, 5.474], [8.592, 1.519, 10.881], [5.079, 4.069, 13.253], [7.754, 7.709, 8.408], [1.179, 3.653, 13.507], [8.077, 10.421, 8.175], [7.063, 4.408, 10.362], [4.256, 5.542, 13.201], [0.643, 8.482, 5.537], [5.111, 9.277, 6.098], [0.287, 9.986, 6.096], [4.492, 8.036, 6.981], [2.027, 2.975, 5.436], [0.948, 0.635, 8.721], [1.867, 4.512, 7.397], [0.101, 0.912, 16.232], [8.453, 9.577, 23.281], [8.816, 7.92, 19.167], [4.572, 9.57, 24.767], [3.541, 7.951, 19.238], [10.082, 0.824, 20.669], [4.832, 0.434, 16.789], [2.578, 0.803, 15.007], [2.303, 6.054, 19.284], [8.157, 6.068, 17.206], [4.937, 7.758, 20.689], [0.618, 0.816, 24.378], [2.189, 9.59, 19.513], [7.338, 0.828, 22.998], [8.736, 6.041, 20.994], [0.72, 9.551, 20.903], [5.87, 0.823, 24.392], [7.546, 6.04, 19.122], [3.21, 6.061, 23.287], [7.244, 2.274, 17.086], [1.763, 9.563, 24.805], [8.708, 9.585, 21.153], [4.572, 6.065, 24.769], [3.508, 6.056, 21.054], [1.765, 6.061, 24.806], [3.457, 0.812, 19.26], [7.018, 6.077, 24.819], [1.768, 2.562, 24.805], [0.776, 6.046, 20.866], [4.622, 4.321, 22.804], [0.62, 7.814, 24.382], [4.618, 0.818, 22.806], [0.62, 4.314, 24.381], [2.207, 2.535, 19.536], [0.98, 0.831, 19.085], [4.575, 2.573, 24.76], [8.814, 4.148, 19.108], [7.44, 2.534, 19.422], [10.159, 7.756, 20.682], [1.011, 4.31, 19.025], [4.848, 0.792, 20.69], [6.0, 2.557, 20.86], [10.128, 4.345, 20.666], [9.865, 0.828, 22.794], [6.256, 4.301, 18.954], [9.87, 7.822, 22.798], [4.623, 7.813, 22.809], [9.823, 9.577, 24.752], [5.869, 4.323, 24.394], [8.456, 6.077, 23.287], [5.996, 9.537, 20.907], [7.34, 7.825, 23.001], [7.018, 2.575, 24.814], [7.015, 9.575, 24.811], [8.72, 0.826, 19.2], [4.941, 4.34, 20.675], [3.459, 9.598, 21.178], [2.092, 0.814, 22.99], [9.824, 6.072, 24.76], [8.684, 2.564, 21.133], [8.454, 2.578, 23.283], [3.208, 9.564, 23.288], [1.008, 7.784, 19.031], [7.466, 9.55, 19.489], [2.966, 6.053, 17.395], [9.867, 4.325, 22.798], [2.096, 7.812, 22.997], [7.34, 4.33, 23.003], [2.092, 4.313, 22.992], [0.726, 2.579, 20.928], [9.826, 2.573, 24.754], [5.871, 7.821, 24.396], [3.208, 2.565, 23.283], [6.755, 0.292, 14.954], [1.821, 0.799, 16.558], [6.251, 7.795, 18.995], [6.236, 0.771, 19.057], [5.229, 6.696, 13.741], [3.552, 4.166, 19.222], [7.995, 5.708, 13.908], [2.186, 9.632, 17.284], [6.58, 0.602, 16.684], [2.262, 2.452, 17.292], [2.956, 5.392, 14.225], [7.47, 9.628, 17.3], [4.346, 4.01, 16.825], [6.046, 6.044, 20.806], [9.923, 7.953, 16.889], [4.405, 8.067, 16.905], [10.068, 3.74, 16.893], [3.474, 2.534, 21.181], [7.137, 2.286, 12.954], [5.843, 9.202, 13.0]]}, "structure_after_r2SCAN": {"cell_angstrom": [10.5, 10.5, 30.0], "elements": "Si O O O O Si O Si O O O O O O O O Si O O O O Si Si O Si Si Si Si O O O O O O O O O Si O O O Si Si O O O Si O Si Si Si Si O O Si O O O O O O O Si Si O O Si Si O Si O O Hf O O O Hf O O Hf O Hf Hf Hf O O O Hf Hf Hf O O O O O O O O O O O Hf O Hf Hf O O O Hf Hf O Hf O Hf O O O O O Hf Hf O O O O O Hf O O O O Hf Hf O Hf O O O O O O O Hf Hf O W O O O O Ba O W O O O Ba O Ba Ba Ba O O Ba", "tags": "11111001100110100000000001110111011111111100100110011011011010110000000121211111112121121212121212212222112111111121222221222111221221112222122211111111111111111111", "positions_angstrom": [[1.556, 9.285, 11.307], [5.849, 3.254, 10.744], [8.316, 10.285, 12.664], [2.14, 7.863, 10.84], [4.016, 0.305, 10.238], [8.188, 0.898, 6.829], [1.486, 5.811, 5.181], [3.321, 0.862, 11.631], [1.108, 5.958, 12.351], [5.612, 6.841, 7.177], [10.018, 4.666, 8.44], [8.192, 3.53, 9.508], [0.19, 5.589, 14.835], [2.063, 1.444, 7.8], [8.785, 9.053, 10.383], [3.98, 1.221, 5.852], [5.26, 0.381, 6.423], [0.76, 6.857, 7.496], [5.217, 0.581, 8.023], [10.128, 4.132, 5.933], [8.543, 2.496, 7.156], [6.962, 6.324, 7.976], [1.515, 7.2, 6.09], [6.756, 0.891, 6.017], [4.861, 9.972, 9.131], [2.13, 6.272, 11.138], [9.416, 2.622, 10.059], [8.453, 1.367, 12.466], [9.312, 0.175, 5.855], [2.018, 1.849, 11.727], [7.582, 4.906, 11.714], [3.616, 5.77, 11.628], [3.102, 7.544, 6.303], [0.186, 9.13, 12.135], [4.602, 1.526, 12.39], [2.772, 9.936, 12.203], [6.249, 9.418, 9.819], [0.685, 2.607, 12.345], [1.36, 10.306, 10.044], [10.347, 1.774, 9.037], [6.489, 5.499, 9.298], [5.684, 2.778, 12.284], [1.259, 4.335, 5.894], [4.125, 8.691, 8.438], [1.647, 5.6, 9.756], [7.865, 5.227, 7.11], [2.407, 1.551, 6.17], [8.332, 7.79, 12.75], [1.316, 5.197, 13.796], [0.943, 5.465, 8.317], [9.067, 4.085, 7.189], [7.759, 9.159, 9.154], [9.904, 1.844, 13.089], [0.387, 9.993, 7.72], [9.063, 8.97, 12.003], [10.464, 3.343, 11.085], [1.448, 0.438, 5.474], [8.588, 1.499, 10.875], [5.031, 3.99, 13.19], [7.754, 7.709, 8.408], [1.231, 3.583, 13.488], [8.077, 10.421, 8.175], [7.04, 4.367, 10.351], [4.241, 5.466, 13.13], [0.643, 8.482, 5.537], [5.111, 9.277, 6.098], [0.287, 9.986, 6.096], [4.492, 8.036, 6.981], [2.027, 2.975, 5.436], [0.948, 0.635, 8.721], [1.867, 4.512, 7.397], [-0.212, 0.017, 15.902], [8.229, 8.706, 22.853], [8.59, 7.078, 18.732], [4.348, 8.699, 24.339], [3.312, 7.093, 18.821], [9.845, -0.042, 20.242], [4.584, -0.378, 16.322], [2.248, 0.148, 14.716], [2.088, 5.203, 18.889], [7.928, 5.22, 16.75], [4.716, 6.899, 20.27], [0.394, -0.056, 23.95], [1.974, 8.719, 19.11], [7.114, -0.043, 22.57], [8.516, 5.188, 20.547], [0.497, 8.699, 20.481], [5.645, -0.048, 23.964], [7.329, 5.21, 18.693], [2.986, 5.19, 22.859], [6.953, 1.532, 16.796], [1.539, 8.692, 24.378], [8.48, 8.718, 20.717], [4.348, 5.193, 24.341], [3.302, 5.198, 20.632], [1.54, 5.189, 24.378], [3.227, -0.042, 18.802], [6.793, 5.205, 24.392], [1.543, 1.69, 24.377], [0.556, 5.2, 20.471], [4.398, 3.449, 22.376], [0.396, 6.942, 23.955], [4.394, -0.053, 22.378], [0.395, 3.442, 23.954], [1.97, 1.693, 19.139], [0.748, -0.043, 18.631], [4.351, 1.701, 24.333], [8.59, 3.302, 18.679], [7.222, 1.704, 19.008], [9.93, 6.897, 20.265], [0.778, 3.483, 18.637], [4.608, -0.06, 20.26], [5.771, 1.698, 20.417], [9.903, 3.497, 20.256], [9.641, -0.044, 22.366], [6.024, 3.489, 18.55], [9.645, 6.951, 22.371], [4.398, 6.942, 22.381], [9.598, 8.706, 24.324], [5.645, 3.452, 23.966], [8.231, 5.205, 22.859], [5.768, 8.684, 20.472], [7.116, 6.954, 22.573], [6.794, 1.703, 24.386], [6.791, 8.703, 24.383], [8.478, -0.05, 18.768], [4.731, 3.501, 20.273], [3.239, 8.747, 20.744], [1.867, -0.058, 22.562], [9.599, 5.2, 24.332], [8.465, 1.702, 20.697], [8.229, 1.706, 22.855], [2.984, 8.693, 22.86], [0.785, 6.935, 18.621], [7.227, 8.676, 19.069], [2.761, 5.152, 17.018], [9.643, 3.454, 22.37], [1.872, 6.94, 22.569], [7.116, 3.459, 22.575], [1.868, 3.441, 22.564], [0.49, 1.71, 20.5], [9.602, 1.702, 24.326], [5.647, 6.949, 23.968], [2.984, 1.694, 22.856], [6.631, -0.202, 14.643], [1.506, 0.013, 16.268], [6.022, 6.925, 18.563], [5.991, -0.092, 18.6], [5.229, 6.586, 13.695], [3.323, 3.298, 18.841], [7.898, 5.619, 14.001], [1.906, 8.788, 16.859], [6.33, -0.155, 16.387], [1.944, 1.691, 16.944], [2.932, 5.398, 14.133], [7.199, 8.794, 16.856], [4.178, 3.119, 16.494], [5.84, 5.202, 20.404], [9.811, 7.581, 16.545], [4.125, 7.225, 16.445], [9.872, 3.188, 16.49], [3.249, 1.64, 20.756], [7.105, 2.205, 12.936], [5.821, 8.942, 12.736]]}, "run_times": ["melt and quench of 2 cells with the learned potential PET-MAD, 64 runs (164 atoms): 1,806 to 5,911 s each on 4 vCPUs (AMD EPYC, Intel Xeon).", "r²SCAN relaxation, 127 runs (164 atoms): 127 to 850 s each on 16 vCPUs (AMD EPYC, Intel Xeon).", "HSE06 single point, 4 runs (164 atoms): 457 to 719 s each on 16 vCPUs (AMD EPYC)."]}